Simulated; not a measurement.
{"formula": "PbTiO3", "space_group": "P4mm", "property": "the gap in a hybrid made for molecules, with unscreened exchange at long range", "method": {"name": "a long-range corrected hybrid, starting from the crystal as relaxed in r²SCAN", "program": "dft", "settings": {"hybrid": "LC-wPBE"}, "run_in": "LC-ωPBE", "as_run": ["The DFT code calculated the crystal as relaxed in r²SCAN, with no atom moved, in LC-ωPBE, which has no exact exchange at short range and 100% at long range, on PBE."], "in_general": "CAM-B3LYP (Yanai et al., 2004) and LC-ωPBE (Vydrov and Scuseria, 2006) lack a crystal's screening. Spin–orbit coupling and zero-point motion are left out. Allowing for those, in our tests CAM-B3LYP's gaps were 1 to 3 eV too wide in semiconductors and main-group oxides, and LC-ωPBE's 4 to 5, reaching 5 and 7 with partly filled d shells. CAM-B3LYP was within about 1 eV in alkali halides and alkaline-earth fluorides. The DFT code gives the levels and the moments. Our own scripts find the band edges, taking levels between the k-mesh's points from a like hybrid of shorter range.", "caveats": ["Spin–orbit coupling, which is left out, may narrow this gap. In our tests on 186 insulators with lead, pooled over methods from PBE and r²SCAN to hybrids and G₀W₀, it took 0.3 eV off the gap in the median, and up to 1.4."]}, "notes": ["The DFT code calculated the crystal as relaxed in r²SCAN, with no atom moved, in LC-ωPBE, which has no exact exchange at short range and 100% at long range, on PBE."], "structure": {"cell": {"a": 3.842, "c": 4.486}, "sites": [["Pb", "1a", 0, 0, 0], ["Ti", "1b", 0.5, 0.5, 0.4515], ["O", "1b", 0.5, 0.5, 0.8397], ["O", "2c", 0.5, 0, 0.3486]], "relaxed_in": "r²SCAN", "starting_structure": "a measured one from the Crystallography Open Database"}, "values": {"band_gap_by_LC-ωPBE_in_eV": 8.04}, "notes_on_the_results": {"notes": ["Band gap (LC-ωPBE): 8.04 eV, indirect, from X to Z. The least direct gap is 8.68 eV, at X. Spin–orbit coupling, which is left out, may narrow this gap. In our tests on 186 insulators with lead, pooled over methods from PBE and r²SCAN to hybrids and G₀W₀, it took 0.3 eV off the gap in the median, and up to 1.4. r²SCAN's own gap is 2.15 eV, and its least direct gap is 3.15 eV."]}, "run_times": {"this_calculation": ["LC-ωPBE single point (5 atoms, 180 k-points): 13 s on 16 vCPUs (AMD EPYC).", "The DFT code, double-range-separated hybrid single point with band energies (5 atoms, 180 k-points, bands at 2 k-points): 15 s on 16 vCPUs (AMD EPYC).", "Together these used 7.5 vCPU-minutes."]}}